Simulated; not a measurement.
{"reaction": "[Zr(C₆H₆O₇)(H₂O)₅]²⁺ ⇌ [Zr(C₆H₅O₇)(H₂O)₅]⁺ + H⁺", "what": "Loss of a proton from Zr(IV) with 1 × citrate, at a net charge of +2", "ligand": {"name": "citrate", "as_a_neutral_molecule": "C₆H₈O₇", "SMILES_without_its_movable_protons,_and_with_its_donors_numbered": "[O-:1]C(CC([O-:4])=[O:5])(CC([O-:6])=[O:7])C([O-:2])=[O:3]"}, "about": "An equilibrium in water at 25 °C and infinite dilution, of the sort that decides what wet etches, cleans and polishes dissolve and keep in solution. A complex here has one central atom, and is given in its lowest form found, with whatever number of bound waters that has. Ions and ligands are crossed to fill series, so many of these species would really precipitate, polymerise or react further, or form too slowly to be seen, and none of that is considered.", "series": ["Loss of a proton from M(IV) with 1 × citrate, at a net charge of +2", "Loss of a proton from Zr(IV) with 1 × L, at a net charge of +2", "Loss of a proton from Zr(IV) with n × citrate, at a net charge of +2", "Loss of a proton from Zr(IV) with 1 × citrate, at a net charge of q"], "method": {"solvent": "There are two models of the water, both inside a continuum. The fuller one gives each solute 12 explicit outer waters, beyond any that are bound to its centre. The other has no outer waters. The continuum has no hydrogen bonds, and hydrates small or highly charged ions too weakly, so without outer waters a reaction that neutralises charge is often too favourable by many powers of ten.", "structures": "The learned potential OrbMol-v2, with a cheap continuum and corrections from DFT, searched the number of bound waters, the donors, the protons' places, the shape and the conformation. The lowest forms were then relaxed in B3LYP-D4 by PySCF, in C-PCM water with SMD's radii, with def2-SVP on H to F, def2-TZVP on heavier atoms (less the main groups' f functions), and diffuse functions on N, chalcogens and halogens. They were ranked by their free energy in ωB97M-V, the main method, less 8 kJ/mol for each bound water, which is our estimate of its gain from outer waters. The lowest was given outer waters, as were any close second and any likely form with one or two more bound waters, which may last only among outer ones. The lowest of those was then taken, by that method and the potential's vibrations, or by DFT's own where those were in doubt. It's used in every method. The model with no outer waters uses the form from which that cluster was begun, which needn't be its own lowest. Except under its clusters, a species is described below as it is with no outer waters.", "outer_waters": "The learned potential searched about 250 arrangements of the outer waters on that form, and B3LYP-D4 relaxed the whole of the likeliest cluster in which the solute keeps its protons and ligands. Its vibrations are from one-sided differences of DFT's forces, less the potential's estimate of their anharmonic error. A solute X has the chemical potential of X(H₂O)₁₂, less that of (H₂O)₁₂ at a twelfth of the liquid's concentration. One minimum so stands for the liquid's many arrangements. Bound waters may come off as it relaxes, which leaves more than 12 outer ones, and those further ones are subtracted at water's own chemical potential. The solute's conformation isn't searched again among the waters, so it may keep an inner hydrogen bond that they would really open. A free ligand, or an ion with only water's ligands, usually has the mean of two or three independent searches. Any CCSD(T) value with outer waters is ωB97M-V's, plus what CCSD(T) changes in the reaction without them, in which each proton is for this counted as H₃O⁺ less H₂O. There is none if a species has another form among the waters.", "free_energies": "All methods share the terms for nuclear motion: a rigid rotor with B3LYP-D4's unscaled harmonic vibrations, from differences of its forces, with Grimme's free-rotor entropy for modes under about 100 cm⁻¹. Small imaginary wavenumbers, which waters' nearly free turns often give, count as real. The terms include the spin's multiplicity and the symmetry number, which for a complex and its clusters is that of its donors on the nearest ideal polyhedron, halved if it's chiral and its ligand isn't. A linear complex has the whole molecule's, if that is larger. Other forms, conformers and orbital degeneracy aren't counted. Solutes are at 1 mol/L, and water is the pure liquid.", "stand_ins": "So it searched again, with a closed-shell element standing in for the centre, for the outer waters of [Zr(C₆H₆O₇)(H₂O)₅]²⁺, and for the outer waters of [Zr(C₆H₅O₇)(H₂O)₅]⁺. DFT relaxed both results with the real element, and the second was taken if it was clearly lower or a new form.", "energies": "Final energies are single points by PySCF, in the def2-TZVPD basis with density fitting, in SMD's continuum of water at 25 °C, with SMD18's radii for Br and I and at least 2 Å for each metal. Elements past Kr have def2's scalar-relativistic core potentials, and there is no other relativity, no spin–orbit coupling and no counterpoise correction. The second continuum is C-PCM, with 1.2 times the van der Waals radii (1.32 Å for H, and at least 2.4 Å for metals) and no surface tensions. The values in a vacuum are on the same structures. There most ions with two or more negative charges don't bind their last electrons, which only the basis holds in. ", "water": "With outer waters, a water molecule's chemical potential is the step from (H₂O)₁₂ to (H₂O)₁₃, by the means of about 16 searches of each. Without them, it's that of one molecule in the continuum, at 55.34 mol/L.", "protons": "With outer waters, the proton's chemical potential is calculated, as the step from (H₂O)₁₂ to H⁺(H₂O)₁₂. Without them it isn't calculated: its hydration free energy is −1112.5 kJ/mol, which Tissandier and colleagues derived from measurements (as given by Kelly, Cramer and Truhlar, J. Phys. Chem. B 111, 408).", "properties": "Charges, spins and Wiberg's bond orders are of ωB97M-V's orbitals in SMD, in intrinsic atomic orbitals that are built on the free atoms' Hartree–Fock orbitals. The frontier levels are that calculation's too, where the lowest empty one is often a diffuse state, and the dipole is about the centre of mass.", "tests": "Of 464 species that were searched again with twice the starts, 13 came out over 14 kJ/mol lower with outer waters, which is 2.5 powers of ten in a constant, and 13 as much higher. The largest fall was 25 kJ/mol. Of 925 searches of outer waters on ions that had several, 1 ended over 25 kJ/mol above their middle one, or the lower of two. Such a stray is left out, but wouldn't be noticed in a complex with a ligand, which nearly always has only one. In 189 reactions with no outer waters, ωB97M-V/def2-QZVPPD was 2.9 kJ/mol from the main method on average (4.2% of their free energies' mean size). In 189 reactions with no outer waters, ωB97M-V by Psi4 was 0.9 kJ/mol from the main method on average (1.3% of their free energies' mean size).", "runs": "The runs below include those on rival forms, whose warnings needn't apply to the forms that are used."}, "results": [{"model": "with 12 outer waters", "equation": "[Zr(C₆H₆O₇)(H₂O)₅]²⁺ ⇌ [Zr(C₆H₅O₇)(H₂O)₅]⁺ + H⁺", "known_error": "Against 183 pKa values of complexes and oxoacids that were measured, or follow from measured constants, ωB97M-V's values with 12 outer waters were 1.6 powers of ten off on average (26% of their mean size), with a mean error of −0.3. The other methods' average misses were: PBE0-D3(BJ) 2.2, r²SCAN-D4 2.6, CCSD(T) 2.1 (on 81). Between like-charged cases that differ only in the ion or the ligand, the 1548 changes were off by 55% of their measured mean size, and 90% of the 1221 of a power of ten or more had the right sign. Within one oxidation state, the 563 changes were off by 80% of their measured mean size, and 85% of the 362 of a power of ten or more had the right sign. The check of ωB97M-V, whose marks were 2 powers of ten, 50% and 85%, was missed. For the 27 with this case's charges, the mean error was −0.4, with a standard deviation of 1.6. For the 2 with this ion, the mean error was −2.1. For the 13 with this ligand, the mean error was −0.9, with a standard deviation of 1.4.", "scatter": "Independent searches of one solute's outer waters scatter by about 6 kJ/mol, which here is a standard deviation of about 1.4 in the value.", "pKa": {"ωB97M-V": -1.5, "PBE0-D3(BJ)": -1.4, "r²SCAN-D4": -2.4}, "agreement": "The 3 methods agree in sign, and span 1.0, or 67% of ωB97M-V's value. They share the structures and the model of the water, whose errors aren't in that spread."}, {"model": "with no outer waters", "equation": "[Zr(C₆H₆O₇)(H₂O)₅]²⁺ ⇌ [Zr(C₆H₅O₇)(H₂O)₅]⁺ + H⁺", "known_error": "Against 184 pKa values of complexes and oxoacids that were measured, or follow from measured constants, ωB97M-V's values with no outer waters were 3.7 powers of ten off on average (61% of their mean size), with a mean error of −1.6. The other methods' average misses were: PBE0-D3(BJ) 3.7, r²SCAN-D4 3.6, LC-ωPBE-D3(BJ) 3.8, CCSD(T) 4.3 (on 98). Between like-charged cases that differ only in the ion or the ligand, the 1583 changes were off by 91% of their measured mean size, and 87% of the 1256 of a power of ten or more had the right sign. Within one oxidation state, the 564 changes were off by 118% of their measured mean size, and 85% of the 363 of a power of ten or more had the right sign. The check of ωB97M-V, whose marks were 2 powers of ten, 50% and 85%, was missed. For the 27 with this case's charges, the mean error was −3.1, with a standard deviation of 2.6. For the 2 with this ion, the mean error was −3.8. For the 13 with this ligand, the mean error was −1.4, with a standard deviation of 2.1.", "pKa": {"ωB97M-V": -4.5, "PBE0-D3(BJ)": -2.1, "r²SCAN-D4": -3.4, "LC-ωPBE-D3(BJ)": -1.8}, "agreement": "The 4 methods agree in sign, and span 2.7, or 60% of ωB97M-V's value. They share the structures and the model of the water, whose errors aren't in that spread.", "in_another_continuum": {"ωB97M-V in C-PCM": -6.6}}], "free_energy's_parts_kJ_per_mol": {"ωB97M-V energy in a vacuum": 733.8, "ωB97M-V SMD solvation": 403.1, "the protons' cited hydration": -1112.5, "B3LYP-D4 nuclear motion, with spin and symmetry": -50.1, "total with no outer waters": -25.8, "ωB97M-V change to the model with outer waters": 17.0, "total with 12 outer waters": -8.8}, "species": [{"species": "[Zr(C₆H₆O₇)(H₂O)₅]²⁺", "spin": "singlet", "coordination_number": 8, "shape": "square antiprismatic", "bonds_to_the_centre": [{"donor": "alcohol O of C₆H₆O₇", "B3LYP-D4_lengths_Å": [2.01], "ωB97M-V_bond_orders": [0.8]}, {"donor": "carboxyl O (like atom 2) of C₆H₆O₇", "B3LYP-D4_lengths_Å": [2.143], "ωB97M-V_bond_orders": [0.53]}, {"donor": "carboxyl O (like atom 4) of C₆H₆O₇", "B3LYP-D4_lengths_Å": [2.321], "ωB97M-V_bond_orders": [0.32]}, {"donor": "H₂O", "B3LYP-D4_lengths_Å": [2.236, 2.26, 2.285, 2.288, 2.304], "ωB97M-V_bond_orders": [0.4, 0.37, 0.35, 0.35, 0.34]}], "ωB97M-V_charges_e": {"Zr": 1.8, "C₆H₆O₇": -0.82, "H₂O, on average": 0.2}, "the_ligands'_movable_protons_are_on": {"carboxyl O (like atom 4)": 2}, "most_positive_proton": {"on": "O", "ωB97M-V_charge_e": 0.446, "B3LYP-D4_bond_length_Å": 0.972}, "ωB97M-V_levels_eV": {"highest filled": -10.057, "lowest empty": 0.343}, "ωB97M-V_dipole_D": 23.34, "ωB97M-V_SMD_solvation_energy_kJ_per_mol": -927.6, "B3LYP-D4_zero_point_energy_kJ_per_mol": 669.4, "symmetry_number": 0.5, "searched": {"relaxations by the learned potential": 308, "constitutions ranked by DFT": 32, "forms that DFT began to relax": 9}, "B3LYP-D4_harmonic_wavenumbers_cm⁻¹": "35 42 60 72 89 93 99 125 133 136 139 150 167 167 177 187 202 204 211 221 229 242 257 263 272 274 288 300 306 309 336 344 348 355 376 390 401 416 433 492 496 536 568 577 582 591 598 602 623 631 657 666 700 711 825 860 882 885 932 935 940 1083 1092 1176 1188 1206 1216 1263 1294 1318 1354 1371 1379 1423 1453 1556 1560 1563 1581 1585 1666 1698 1724 3058 3070 3121 3125 3327 3664 3687 3731 3734 3734 3739 3778 3808 3810 3816 3827", "B3LYP-D4_atoms_Å": "Zr 0.000 0.000 0.000; O 1.481 -0.272 -1.332; C 2.467 -1.236 -1.081; C 3.603 -0.571 -0.276; C 3.118 0.155 0.948; O 1.934 0.387 1.223; O 4.081 0.559 1.741; C 3.014 -1.802 -2.388; C 1.988 -2.510 -3.236; O 0.800 -2.640 -2.975; O 2.520 -3.014 -4.345; C 1.843 -2.350 -0.195; O 0.762 -1.960 0.410; O 2.360 -3.453 -0.058; H 4.377 -1.292 0.027; H 4.099 0.183 -0.910; H 3.837 -2.508 -2.196; H 3.440 -0.984 -2.991; O -0.430 1.353 1.795; O 0.522 2.062 -0.762; O -1.510 -1.176 1.248; O -2.045 0.983 -0.398; O -1.006 -1.084 -1.677; H 3.718 1.052 2.504; H 1.829 -3.456 -4.876; H 0.324 1.566 2.370; H -1.187 1.169 2.375; H -0.100 2.805 -0.832; H 1.162 2.130 -1.490; H -1.453 -2.145 1.214; H -2.452 -0.939 1.201; H -2.361 0.990 -1.318; H -2.202 1.876 -0.049; H -1.832 -1.572 -1.528; H -0.374 -1.684 -2.152", "its_clusters_with_outer_waters": [{"hydrogen_bonds_given_to_the_outer_waters": 9, "hydrogen_bonds_taken_from_them": 3, "ωB97M-V_charge_on_them_e": 0.72, "B3LYP-D4_bonds_to_the_centre_Å": {"alcohol O of C₆H₆O₇": [2.066], "carboxyl O (like atom 2) of C₆H₆O₇": [2.163], "carboxyl O (like atom 4) of C₆H₆O₇": [2.326], "H₂O": [2.232, 2.24, 2.253, 2.261, 2.289]}, "ωB97M-V_chemical_potential_less_that_with_no_outer_waters_kJ_per_mol": -53.2}], "the_first_cluster's_B3LYP-D4_atoms_Å": "Zr 0.000 0.000 0.000; O 1.557 -0.235 -1.337; C 2.533 -1.210 -1.086; C 3.656 -0.575 -0.244; C 3.147 0.161 0.968; O 1.945 0.333 1.231; O 4.080 0.632 1.740; C 3.105 -1.746 -2.398; C 2.098 -2.435 -3.288; O 0.911 -2.597 -3.016; O 2.628 -2.871 -4.412; C 1.886 -2.344 -0.250; O 0.777 -1.994 0.318; O 2.420 -3.444 -0.116; H 4.402 -1.315 0.084; H 4.193 0.165 -0.860; H 3.923 -2.456 -2.206; H 3.545 -0.914 -2.969; O -0.456 1.014 1.945; O 0.534 2.135 -0.520; O -1.534 -1.274 1.048; O -2.018 0.971 -0.473; O -0.886 -0.954 -1.813; H 3.701 1.216 2.506; H 1.939 -3.325 -4.999; H 0.064 1.834 2.139; H -1.382 1.175 2.277; H -0.175 2.835 -0.562; H 1.091 2.251 -1.329; H -1.532 -2.218 0.826; H -2.487 -0.988 1.148; H -2.165 1.431 -1.345; H -2.372 1.576 0.197; H -1.800 -1.376 -1.807; H -0.249 -1.592 -2.219; O 1.105 3.222 2.129; H 1.226 3.149 1.163; H 0.715 4.097 2.282; O -2.341 2.404 -2.709; H -3.195 2.408 -3.166; H -1.690 1.955 -3.316; O -0.503 0.950 -4.002; H -0.617 0.244 -3.334; H 0.367 1.345 -3.778; O -4.052 -0.508 1.480; H -3.781 0.257 2.046; H -4.436 -0.105 0.685; O 0.944 -4.101 -6.010; H 0.060 -4.184 -5.615; H 0.800 -3.608 -6.834; O -1.367 4.003 -0.744; H -1.055 4.892 -0.973; H -1.775 3.632 -1.563; O 3.205 2.207 3.553; H 2.431 2.637 3.112; H 2.842 1.748 4.327; O -4.268 -3.160 0.432; H -3.698 -3.817 0.861; H -4.249 -2.384 1.026; O -2.929 1.591 2.779; H -3.101 2.429 2.269; H -3.042 1.809 3.717; O -3.235 -2.120 -1.903; H -3.586 -2.504 -1.061; H -3.932 -1.526 -2.220; O -3.279 3.766 1.243; H -2.598 3.888 0.538; H -4.128 3.759 0.776; O 1.886 1.877 -2.849; H 1.973 0.996 -2.390; H 2.779 2.156 -3.097"}, {"species": "[Zr(C₆H₅O₇)(H₂O)₅]⁺", "spin": "singlet", "coordination_number": 8, "shape": "square antiprismatic", "bonds_to_the_centre": [{"donor": "alcohol O of C₆H₅O₇", "B3LYP-D4_lengths_Å": [2.009], "ωB97M-V_bond_orders": [0.81]}, {"donor": "carboxyl O (like atom 4) of C₆H₅O₇", "B3LYP-D4_lengths_Å": [2.153], "ωB97M-V_bond_orders": [0.52]}, {"donor": "carboxyl O (like atom 2) of C₆H₅O₇", "B3LYP-D4_lengths_Å": [2.161], "ωB97M-V_bond_orders": [0.51]}, {"donor": "H₂O", "B3LYP-D4_lengths_Å": [2.28, 2.283, 2.305, 2.31, 2.361], "ωB97M-V_bond_orders": [0.35, 0.35, 0.34, 0.33, 0.3]}], "ωB97M-V_charges_e": {"Zr": 1.77, "C₆H₅O₇": -1.72, "H₂O, on average": 0.19}, "the_ligands'_movable_protons_are_on": {"carboxyl O (like atom 4)": 1}, "most_positive_proton": {"on": "O", "ωB97M-V_charge_e": 0.443, "B3LYP-D4_bond_length_Å": 0.971}, "ωB97M-V_levels_eV": {"highest filled": -9.853, "lowest empty": 0.464}, "ωB97M-V_dipole_D": 28.2, "ωB97M-V_SMD_solvation_energy_kJ_per_mol": -524.5, "B3LYP-D4_zero_point_energy_kJ_per_mol": 637.4, "symmetry_number": 0.5, "searched": {"relaxations by the learned potential": 308, "constitutions ranked by DFT": 32, "forms that DFT began to relax": 9}, "other_forms": [{"form": "[Zr(C₆H₆O₇)(OH)(H₂O)₄]⁺", "spin": "singlet", "shape": "pentagonal bipyramidal", "donors": {"alcohol O of C₆H₆O₇": 1, "carboxyl O (like atom 2) of C₆H₆O₇": 1, "H₂O": 4, "OH": 1}, "the_ligands'_movable_protons_are_on": {"carboxyl O (like atom 4)": 2}, "free_energy_above_it_with_no_outer_waters_kJ_per_mol": {"ωB97M-V": 16.9, "PBE0-D3(BJ)": 5.8, "r²SCAN-D4": 13.2, "LC-ωPBE-D3(BJ)": 11.1}}, {"form": "[Zr(C₆H₅O₇)(H₂O)₄]⁺", "spin": "singlet", "shape": "capped trigonal prismatic", "donors": {"alcohol O of C₆H₅O₇": 1, "carboxyl O (like atom 4) of C₆H₅O₇": 1, "carboxyl O (like atom 2) of C₆H₅O₇": 1, "H₂O": 4}, "the_ligands'_movable_protons_are_on": {"carboxyl O (like atom 4)": 1}, "free_energy_above_it_with_no_outer_waters_kJ_per_mol": {"ωB97M-V": 10.3, "PBE0-D3(BJ)": -0.5, "r²SCAN-D4": 8.5, "LC-ωPBE-D3(BJ)": 0.6}}], "B3LYP-D4_harmonic_wavenumbers_cm⁻¹": "31 43 58 66 85 101 108 112 120 135 141 150 161 169 181 189 204 208 214 215 234 251 255 259 269 285 291 302 318 328 337 343 351 362 378 394 399 413 430 487 535 550 575 581 585 598 604 612 624 630 678 702 722 822 839 859 894 934 939 951 1078 1094 1174 1190 1204 1264 1292 1316 1352 1367 1380 1394 1412 1549 1558 1558 1592 1636 1640 1686 1726 3057 3070 3119 3123 3456 3688 3729 3731 3739 3742 3782 3808 3813 3813 3824", "B3LYP-D4_atoms_Å": "Zr 0.000 0.000 0.000; O -1.399 -1.266 -0.689; C -1.511 -2.520 -0.065; C -0.489 -3.481 -0.699; C 0.952 -2.972 -0.739; O 1.198 -1.726 -0.469; O 1.853 -3.760 -1.050; C -2.936 -3.046 -0.221; C -3.980 -2.153 0.402; O -5.217 -2.592 0.174; O -3.766 -1.145 1.059; C -1.146 -2.355 1.436; O -0.479 -1.272 1.680; O -1.430 -3.204 2.279; H -0.787 -3.661 -1.746; H -0.493 -4.457 -0.193; H -3.175 -3.156 -1.291; H -3.042 -4.046 0.227; O -0.902 0.947 -1.872; O 1.835 0.684 -1.225; O 1.586 0.283 1.614; O 0.238 2.341 0.194; O -1.861 0.909 1.012; H -5.864 -1.997 0.600; H -0.999 1.913 -1.912; H -1.749 0.560 -2.151; H 2.363 -0.073 -1.532; H 1.718 1.272 -1.990; H 1.435 -0.130 2.480; H 2.021 1.137 1.766; H -0.084 2.742 1.018; H 1.130 2.702 0.057; H -2.563 0.218 1.068; H -2.273 1.679 0.589", "its_clusters_with_outer_waters": [{"hydrogen_bonds_given_to_the_outer_waters": 9, "hydrogen_bonds_taken_from_them": 6, "ωB97M-V_charge_on_them_e": 0.4, "B3LYP-D4_bonds_to_the_centre_Å": {"alcohol O of C₆H₅O₇": [2.074], "carboxyl O (like atom 4) of C₆H₅O₇": [2.149], "carboxyl O (like atom 2) of C₆H₅O₇": [2.193], "H₂O": [2.236, 2.25, 2.288, 2.313, 2.318]}, "ωB97M-V_chemical_potential_less_that_with_no_outer_waters_kJ_per_mol": -43.3}], "the_first_cluster's_B3LYP-D4_atoms_Å": "Zr 0.000 0.000 0.000; O -1.296 -1.480 -0.656; C -1.414 -2.634 0.134; C -0.313 -3.627 -0.284; C 1.056 -2.978 -0.443; O 1.224 -1.767 -0.031; O 1.988 -3.619 -0.957; C -2.813 -3.258 -0.014; C -3.894 -2.451 0.669; O -4.894 -3.164 1.122; O -3.843 -1.224 0.804; C -1.217 -2.228 1.617; O -0.751 -1.041 1.779; O -1.498 -2.998 2.543; H -0.583 -4.082 -1.250; H -0.217 -4.450 0.442; H -3.057 -3.319 -1.087; H -2.832 -4.281 0.382; O -0.647 0.636 -2.059; O 1.898 0.602 -1.128; O 1.413 0.379 1.691; O 0.069 2.307 0.219; O -2.089 0.866 0.489; H -5.572 -2.592 1.649; H -0.573 1.601 -2.290; H -1.550 0.339 -2.338; H 2.550 -0.128 -1.324; H 2.396 1.366 -0.764; H 1.523 -0.288 2.427; H 1.700 1.255 2.046; H -0.280 2.602 1.104; H 0.986 2.676 0.155; H -2.737 0.121 0.507; H -2.427 1.517 -0.145; O 3.627 -1.399 -1.702; H 3.143 -2.226 -1.472; H 3.841 -1.480 -2.644; O -6.540 -1.827 2.582; H -5.983 -1.127 2.978; H -7.221 -1.350 2.046; O -1.693 0.636 3.760; H -1.328 0.050 3.058; H -2.665 0.535 3.656; O 2.071 2.792 2.760; H 1.122 3.006 2.924; H 2.502 2.761 3.627; O -4.445 0.122 3.177; H -4.241 -0.289 2.308; H -4.848 0.976 2.958; O 1.786 -1.371 3.661; H 0.956 -1.530 4.179; H 2.438 -1.064 4.309; O -0.626 -1.840 4.918; H -0.986 -2.318 4.133; H -1.032 -0.955 4.840; O -0.666 2.954 2.734; H -1.236 3.713 2.929; H -1.100 2.163 3.151; O -0.465 3.299 -2.357; H -0.437 3.307 -1.380; H -1.305 3.722 -2.594; O 2.697 2.959 0.091; H 2.748 3.050 1.068; H 3.007 3.796 -0.286; O -3.001 -0.621 -2.501; H -2.534 -1.083 -1.756; H -3.766 -0.190 -2.089; O -8.460 -0.608 1.048; H -8.086 -0.101 0.309; H -9.002 0.034 1.534"}], "run_times": ["a search by a learned potential (OrbMol-v2, with a cheap continuum), with single points and forces by B3LYP-D4 in C-PCM water in PySCF, 2 runs (40 to 41 atoms): 1,671 to 2,442 s each on 16 vCPUs (AMD EPYC, Intel Xeon).", "relaxation of the likeliest forms by B3LYP-D4 in C-PCM water, in PySCF, 2 runs (37 to 41 atoms): 1,501 to 2,379 s each on 16 vCPUs (AMD EPYC).", "a search by a learned potential (OrbMol-v2, with a cheap continuum), with single points by B3LYP-D4 in C-PCM water in PySCF (3 atoms): 18 s on 8 vCPUs (AMD EPYC).", "relaxation of the likeliest forms by B3LYP-D4 in C-PCM water, in PySCF (3 atoms): 17 s on 4 vCPUs (AMD EPYC).", "vibrations by B3LYP-D4 in C-PCM water, in PySCF (3 atoms): 5 s on 4 vCPUs (AMD EPYC).", "def2-TZVPD single points in PySCF, in four functionals in SMD water, and in ωB97M-V also in C-PCM and a vacuum (3 atoms): 11 s on 4 vCPUs (AMD EPYC).", "def2-TZVPD single points in PySCF, in four functionals in SMD water, and in ωB97M-V also in C-PCM and a vacuum, 7 runs (34 to 41 atoms): 837 to 1,506 s each on 16 vCPUs (AMD EPYC).", "vibrations by B3LYP-D4 in C-PCM water, in PySCF, 4 runs (31 to 35 atoms): 1,079 to 1,734 s each on 32 vCPUs (AMD EPYC).", "a search of outer waters by a learned potential (OrbMol-v2, with a cheap continuum), 2 runs (70 to 71 atoms): 2,136 to 2,213 s each on 32 vCPUs (AMD EPYC).", "relaxation with outer waters by B3LYP-D4 in C-PCM water, in PySCF, 4 runs (70 to 71 atoms): 1,028 to 1,553 s each on 32 vCPUs (AMD EPYC, Intel Xeon).", "a search of outer waters by a learned potential (OrbMol-v2, with a cheap continuum), with a closed-shell stand-in for the centre, 2 runs (70 to 71 atoms): 1,711 to 2,894 s each on 32 vCPUs (AMD EPYC, Intel Xeon).", "vibrations with outer waters by B3LYP-D4 in C-PCM water, in PySCF, 10 runs (70 to 71 atoms): 3,203 to 6,348 s each on 32 vCPUs (AMD EPYC, Intel Xeon).", "def2-TZVPD single points in PySCF, in three functionals in SMD water, 2 runs (70 to 71 atoms): 1,407 to 1,686 s each on 60 vCPUs (AMD EPYC, Intel Xeon).", "def2-TZVPD single points in PySCF, in four functionals in SMD water, and in ωB97M-V also in C-PCM and a vacuum (31 atoms): 1,431 s on 8 vCPUs (Intel Xeon)."]}